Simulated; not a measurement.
{"material": "amorphous Ti₀.₉Tb₀.₁O₁.₉₅ on 4H-SiC", "family": "amorphous insulators on GaN and silicon carbide", "design": {"channel": "4H-SiC", "host": "Ti", "guest": "Tb", "share": 0.1, "nitrogen": 0}, "what": "one cell of amorphous Ti₀.₉Tb₀.₁O₁.₉₅", "formula": "Tb4Ti32O70", "method": "Quenched from the melt with the learned potential PET-MAD, which also gave the vibrations, and relaxed with its cell in r²SCAN (our DFT code). The gap with vibrations is from one snapshot, so its difference from the gap at rest is noisy. A gap is at Γ. It passes over one filled level for every 20 anions, and up to as many empty ones that are spread over fewer than ten atoms. Our DFT code is version 0.2.0, and VASP is version 6.6.1, in our patched build r10. PET-MAD gives forces in two ways, as the gradient of its energy and by a quicker direct prediction, which needn't agree with it. This cell was quenched with the gradient, and the glasses in the method's own check against measurements with the direct forces. The optical permittivity is from r²SCAN in VASP.", "check_against_measurements": {"summary": "Barriers for holes were compared with 18 photoemission values from three groups, mostly of simple oxides on GaN. A change of insulator within one group's values was 0.63 eV off, against 1.03 eV for predicting no change, but among the metal oxides alone it was hardly better than predicting no change. Barriers for electrons failed the same check (1.6 eV off, no better than no change), and oxynitrides, the interface's own dipole and the other properties are unchecked.", "properties": {"barrier for holes": {"bar": "missed, with an error in a change of 0.63 eV, where 0.5 was allowed and predicting no change gives 1.03", "least_change_taken_as_resolved": "0.65 eV"}}, "failed": {"barrier for electrons": "an error in a change of 1.63 eV, against a bar of 0.50 and 1.60 for predicting no change"}}, "known_limit": "Against 12 measured cases on GaN and SiC, ten of this method's conduction edges were within about 0.8 eV, as often high as low. MgO's was about 3 eV too low, and that of an oxide of Al and Ti 1.5 eV too high. So a change in the barrier for electrons between insulators was no better than predicting none. Where our DFT code holds a lanthanide's 4f shell in the core, it uses pslibrary's PAW files with an added f projector. That projector was set by agreement with VASP, so a repeat in VASP isn't wholly independent.", "caveats": ["The learned potential treated Tb as Y. DFT has Tb with its 4f shell in the core, so the edges leave out any 4f levels.", "By our own rule, a cell is partly crystallised if its cations' strongest Bragg peak is over half a perfect crystal's. Glassy ones have 0.15 to 0.4 of it, and some lie between.", "The hybrid's gaps of these glasses can miss those of real films by about 2 eV either way. Silica's is 9.9 eV against a measured 8.9 (Afanas'ev and Stesmans, 2000), and MgO's barriers on GaN are 2.3 eV for holes and 0.1 for electrons, against a measured 1.2 and 2.8 (Supardan and colleagues, 2019)."], "quench_ps": 14.1, "partly_crystallised": false, "density_g_cm3": 3.691, "optical_permittivity_zz": 4.308, "gap_ev": {"r2scan": 3.374, "hse06": 4.586, "dielectric_dependent_pbe0": 5.18, "dielectric_dependent_pbe0_with_vibrations": 5.026}, "cations": {"Tb": {"anions_around": 6.75, "median_bond_angstrom": 2.31}, "Ti": {"anions_around": 5.062, "median_bond_angstrom": 1.889}}, "largest_force_left_ev_angstrom": 0.034, "structure_from_learned_potential": {"lattice_angstrom": [[11.347, 0.0, 0.0], [0.0, 11.347, 0.0], [0.0, 0.0, 11.347]], "sites_fractional": [["O", 0.1933, 0.4269, 0.9032], ["Ti", 0.5333, 0.3968, 0.072], ["O", 0.9084, 0.5092, 0.959], ["O", 0.0248, 0.2369, 0.3627], ["Ti", 0.5719, 0.0005, 0.7309], ["Ti", 0.9845, 0.0545, 0.6069], ["Ti", 0.5436, 0.0596, 0.4279], ["Ti", 0.0821, 0.8064, 0.0315], ["Ti", 0.3193, 0.5428, 0.9065], ["Ti", 0.0092, 0.5, 0.6136], ["O", 0.4799, 0.8361, 0.1603], ["O", 0.6791, 0.1076, 0.8022], ["O", 0.858, 0.5504, 0.6758], ["O", 0.437, 0.0609, 0.7906], ["O", 0.7311, 0.3241, 0.5221], ["O", 0.3302, 0.352, 0.6733], ["O", 0.5219, 0.2796, 0.937], ["Ti", 0.2282, 0.3306, 0.0254], ["O", 0.881, 0.1779, 0.5693], ["O", 0.9132, 0.7322, 0.4343], ["O", 0.6443, 0.5059, 0.3845], ["O", 0.3988, 0.9906, 0.4889], ["O", 0.8246, 0.7914, 0.7435], ["Ti", 0.7644, 0.8338, 0.4419], ["O", 0.5623, 0.2187, 0.4181], ["O", 0.5581, 0.3374, 0.2135], ["O", 0.445, 0.4618, 0.5171], ["O", 0.9594, 0.8096, 0.1302], ["O", 0.1301, 0.3901, 0.5836], ["O", 0.5839, 0.5453, 0.0827], ["O", 0.7613, 0.7674, 0.2756], ["O", 0.0457, 0.8713, 0.6616], ["Ti", 0.936, 0.8777, 0.7968], ["Ti", 0.7373, 0.5516, 0.0233], ["Ti", 0.001, 0.535, 0.1018], ["O", 0.1229, 0.1328, 0.6251], ["O", 0.9401, 0.0407, 0.7686], ["O", 0.8025, 0.148, 0.9767], ["O", 0.289, 0.2175, 0.9192], ["Ti", 0.9693, 0.1012, 0.9681], ["O", 0.3588, 0.4168, 0.0575], ["Ti", 0.8529, 0.4641, 0.8071], ["O", 0.533, 0.8517, 0.6583], ["O", 0.0787, 0.6489, 0.6164], ["O", 0.0026, 0.4126, 0.7542], ["O", 0.2307, 0.8451, 0.0956], ["O", 0.2985, 0.6468, 0.2344], ["Ti", 0.8902, 0.2951, 0.4444], ["Tb", 0.155, 0.2875, 0.753], ["O", 0.1499, 0.7701, 0.4127], ["Ti", 0.796, 0.8115, 0.1276], ["Ti", 0.7059, 0.2253, 0.6429], ["Ti", 0.717, 0.999, 0.9489], ["O", 0.2787, 0.8194, 0.6468], ["O", 0.8671, 0.9295, 0.9491], ["Ti", 0.172, 0.6316, 0.3329], ["Ti", 0.0245, 0.8266, 0.4989], ["O", 0.198, 0.199, 0.1383], ["Ti", 0.4301, 0.1397, 0.9295], ["O", 0.7976, 0.3146, 0.3124], ["O", 0.0655, 0.7911, 0.8656], ["Ti", 0.2212, 0.0255, 0.1193], ["Ti", 0.4075, 0.8384, 0.5583], ["O", 0.0787, 0.3875, 0.1182], ["O", 0.7109, 0.5465, 0.8592], ["O", 0.779, 0.3123, 0.7863], ["Ti", 0.4751, 0.4261, 0.682], ["Ti", 0.6416, 0.3412, 0.3557], ["O", 0.499, 0.0617, 0.2679], ["O", 0.0558, 0.9848, 0.4651], ["Tb", 0.2199, 0.087, 0.4476], ["O", 0.62, 0.0844, 0.594], ["O", 0.0907, 0.9903, 0.0161], ["Ti", 0.5561, 0.5978, 0.4961], ["Ti", 0.1581, 0.7414, 0.7224], ["O", 0.4446, 0.4921, 0.8314], ["Tb", 0.8341, 0.5814, 0.3475], ["Ti", 0.0542, 0.2451, 0.2042], ["Ti", 0.6925, 0.251, 0.9141], ["O", 0.8395, 0.5516, 0.1581], ["O", 0.2107, 0.012, 0.2685], ["O", 0.2251, 0.5202, 0.4248], ["O", 0.8599, 0.9231, 0.5336], ["Ti", 0.282, 0.3931, 0.5099], ["O", 0.2857, 0.2627, 0.4292], ["O", 0.3757, 0.0377, 0.0567], ["Ti", 0.5265, 0.987, 0.1378], ["O", 0.6507, 0.9466, 0.4052], ["O", 0.9301, 0.4501, 0.4723], ["O", 0.4445, 0.7132, 0.4683], ["O", 0.704, 0.3712, 0.0186], ["Tb", 0.6606, 0.709, 0.7669], ["O", 0.6965, 0.9432, 0.1101], ["O", 0.5741, 0.3035, 0.6915], ["O", 0.0322, 0.5765, 0.2653], ["O", 0.6317, 0.8967, 0.8535], ["O", 0.5779, 0.0854, 0.0067], ["O", 0.6874, 0.7069, 0.5052], ["O", 0.9623, 0.1487, 0.1307], ["Ti", 0.356, 0.7427, 0.1251], ["O", 0.7408, 0.7169, 0.0129], ["O", 0.5686, 0.5748, 0.6546], ["O", 0.2433, 0.6334, 0.7968], ["O", 0.3795, 0.666, 0.9912], ["O", 0.0503, 0.214, 0.9095], ["O", 0.1044, 0.6429, 0.046]]}, "structure_after_r2scan": {"lattice_angstrom": [[11.244, -0.174, 0.152], [-0.174, 11.327, -0.113], [0.152, -0.113, 11.619]], "sites_fractional": [["O", 0.1868, 0.4179, 0.8999], ["Ti", 0.526, 0.3945, 0.0745], ["O", 0.9006, 0.5078, 0.9596], ["O", 0.013, 0.257, 0.3643], ["Ti", 0.5847, 0.9958, 0.7299], ["Ti", 0.9693, 0.0604, 0.5929], ["Ti", 0.5525, 0.0522, 0.4272], ["Ti", 0.0829, 0.8181, 0.0325], ["Ti", 0.3113, 0.5347, 0.8989], ["Ti", 0.9975, 0.5057, 0.6174], ["O", 0.4874, 0.8343, 0.1366], ["O", 0.6855, 0.1118, 0.7976], ["O", 0.8418, 0.5548, 0.6806], ["O", 0.446, 0.0408, 0.7972], ["O", 0.7174, 0.3284, 0.5255], ["O", 0.3097, 0.3489, 0.6639], ["O", 0.5189, 0.2738, 0.942], ["Ti", 0.2202, 0.317, 0.0151], ["O", 0.8723, 0.1877, 0.5646], ["O", 0.9181, 0.7347, 0.4358], ["O", 0.6396, 0.5071, 0.3823], ["O", 0.4071, 0.9814, 0.4873], ["O", 0.8625, 0.7796, 0.7621], ["Ti", 0.7696, 0.8283, 0.452], ["O", 0.5556, 0.2125, 0.4161], ["O", 0.5494, 0.3384, 0.2143], ["O", 0.4342, 0.4549, 0.5115], ["O", 0.9589, 0.8283, 0.1359], ["O", 0.112, 0.3925, 0.5797], ["O", 0.5756, 0.5453, 0.083], ["O", 0.7619, 0.7647, 0.2882], ["O", 0.0673, 0.8731, 0.6584], ["Ti", 0.9609, 0.8913, 0.7916], ["Ti", 0.7329, 0.5583, 0.0256], ["Ti", 0.994, 0.5343, 0.0987], ["O", 0.1163, 0.1358, 0.6147], ["O", 0.9294, 0.0436, 0.7433], ["O", 0.8111, 0.1545, 0.9717], ["O", 0.2915, 0.2042, 0.9181], ["Ti", 0.9731, 0.1076, 0.9972], ["O", 0.3521, 0.4061, 0.0504], ["Ti", 0.8388, 0.4696, 0.8126], ["O", 0.5467, 0.8481, 0.6507], ["O", 0.0762, 0.6496, 0.6224], ["O", 0.9891, 0.42, 0.7544], ["O", 0.2328, 0.8489, 0.0965], ["O", 0.2985, 0.6522, 0.2312], ["Ti", 0.877, 0.3065, 0.4478], ["Tb", 0.1339, 0.2875, 0.7458], ["O", 0.1614, 0.7655, 0.4212], ["Ti", 0.7972, 0.8188, 0.1457], ["Ti", 0.6948, 0.2302, 0.6455], ["Ti", 0.7334, 0.9989, 0.9376], ["O", 0.2948, 0.8107, 0.6533], ["O", 0.8935, 0.9512, 0.9425], ["Ti", 0.1726, 0.6302, 0.3305], ["Ti", 0.0351, 0.8248, 0.5025], ["O", 0.1958, 0.2023, 0.1446], ["Ti", 0.4316, 0.13, 0.9292], ["O", 0.7876, 0.3241, 0.3163], ["O", 0.0926, 0.8146, 0.8666], ["Ti", 0.2302, 0.0317, 0.1314], ["Ti", 0.42, 0.8325, 0.5583], ["O", 0.0742, 0.3898, 0.1167], ["O", 0.7074, 0.5643, 0.8656], ["O", 0.7591, 0.3216, 0.7891], ["Ti", 0.4614, 0.4172, 0.6768], ["Ti", 0.6298, 0.341, 0.3533], ["O", 0.5232, 0.0453, 0.2673], ["O", 0.0538, 0.9799, 0.4589], ["Tb", 0.2294, 0.0765, 0.4582], ["O", 0.6203, 0.0849, 0.5939], ["O", 0.0969, 0.0004, 0.0372], ["Ti", 0.5479, 0.5843, 0.4961], ["Ti", 0.1658, 0.741, 0.7262], ["O", 0.4364, 0.4792, 0.8244], ["Tb", 0.8347, 0.5809, 0.3445], ["Ti", 0.055, 0.2582, 0.2136], ["Ti", 0.6885, 0.2466, 0.9218], ["O", 0.8359, 0.545, 0.1585], ["O", 0.2244, 0.0148, 0.2767], ["O", 0.2189, 0.5128, 0.4125], ["O", 0.8582, 0.9187, 0.5497], ["Ti", 0.2653, 0.3901, 0.5046], ["O", 0.2706, 0.2595, 0.4249], ["O", 0.3863, 0.044, 0.0644], ["Ti", 0.5397, 0.9864, 0.1293], ["O", 0.6628, 0.9428, 0.4138], ["O", 0.9186, 0.4621, 0.4769], ["O", 0.4488, 0.7056, 0.4678], ["O", 0.6984, 0.3742, 0.018], ["Tb", 0.6909, 0.6996, 0.7258], ["O", 0.7092, 0.9484, 0.0998], ["O", 0.5519, 0.2924, 0.6885], ["O", 0.0318, 0.5811, 0.2602], ["O", 0.6619, 0.894, 0.8356], ["O", 0.5914, 0.0832, 0.996], ["O", 0.6931, 0.7019, 0.5201], ["O", 0.9528, 0.1598, 0.1489], ["Ti", 0.354, 0.7428, 0.117], ["O", 0.7519, 0.7202, 0.0348], ["O", 0.5657, 0.5585, 0.6489], ["O", 0.2383, 0.623, 0.7924], ["O", 0.3656, 0.6578, 0.9889], ["O", 0.0592, 0.2129, 0.9229], ["O", 0.0878, 0.6536, 0.0409]]}, "run_times": ["r²SCAN and HSE06 on the channel's crystal in our DFT code (8 atoms): 8 s on 16 vCPUs (Intel Xeon).", "melt and quench of the insulator on the channel with PET-MAD, 10 runs (283 atoms): 989 to 1,533 s each on 16 vCPUs (AMD EPYC, Intel Xeon).", "r²SCAN relaxation of the stack in our DFT code, 10 runs (379 atoms): 213 to 399 s each on 16 vCPUs (AMD EPYC, Intel Xeon).", "melt, quench and vibrations of the glass with PET-MAD, on its energy's gradient, 6 runs (106 atoms): 2,608 to 4,984 s each on 4 vCPUs (AMD EPYC, Intel Xeon).", "r²SCAN relaxation of the glass in our DFT code, 6 runs (106 atoms): 219 to 380 s each on 16 vCPUs (AMD EPYC).", "levels of the glass in our DFT code, once with HSE06 and twice with dielectric-dependent PBE0, 6 runs (106 atoms): 284 to 649 s each on 16 vCPUs (AMD EPYC, Intel Xeon)."]}